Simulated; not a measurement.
{"formula": "Dy2CdS4", "space_group": "Fd-3m", "property": "dielectric response", "method": {"name": "r²SCAN perturbation theory for the field, and r²SCAN+rVV10 finite displacements for the vibrations, at 0 K", "program": "our DFT code", "known_error": "In our tests against measurements, in r²SCAN, electronic permittivities of main-group and closed-shell compounds were typically 4% too high (65 crystals), and static ones under 20 were 4% off (85, mostly measured at room temperature), but no tested crystal had 4f in the core without being an oxide."}, "notes": ["In our tests on crystals that have gaps under 1.5 eV and no Pb or Bi, the electronic permittivity was up to 40% off.", "The indices and the reflectance, at normal incidence, hold well below the gap and above the vibrations, and the polarisability is by Clausius and Mossotti's relation.", "Tensors have x along a and y in the plane of a and b, and a Born tensor is that of the atom at its site's listed position, with a row for each direction of the field.", "The listed frequencies are harmonic, at Γ and transverse, with each degenerate set given once. Stability away from Γ wasn't calculated.", "The remaining notes are on the crystal's structure and ground state.", "Dy is calculated as trivalent, with its 4f electrons held in the core, so their moment and levels are left out. Its PAW file is pslibrary's, regenerated with an added f projector that was set by agreement with VASP.", "The gap in r²SCAN+rVV10 is typically 20 to 30% too narrow, by our tests."], "caution": "Some of these results are doubtful; see the notes after them.", "structure": {"origin_choice": 2, "cell": {"a": 11.189}, "sites": [["Dy", "16c", 0, 0, 0], ["Cd", "8b", 0.375, 0.375, 0.375], ["S", "32e", 0.2433, 0.2433, 0.2433]], "relaxed_in": "r²SCAN+rVV10", "starting_structure": "a calculated one from the Materials Project"}, "values": {"static_permittivity": 13.3, "electronic_permittivity": 5.64, "ionic_permittivity": 7.65, "refractive_index": 2.37, "principal_refractive_indices": [2.374, 2.374, 2.374], "birefringence": 0.0, "reflectance_below_the_gap": 0.166, "electronic_polarisability_Å3_per_formula_unit": 25.4, "static_permittivity_tensor": [[13.3, 0, 0], [0, 13.3, 0], [0, 0, 13.3]], "electronic_permittivity_tensor": [[5.64, 0, 0], [0, 5.64, 0], [0, 0, 5.64]], "born_charges_e": [{"site": "Dy", "mean": 3.76, "tensor": [[3.76, 0.41, 0.41], [0.41, 3.76, 0.41], [0.41, 0.41, 3.76]]}, {"site": "Cd", "mean": 2.59}, {"site": "S", "mean": -2.53, "tensor": [[-2.53, -0.2, -0.2], [-0.2, -2.53, -0.2], [-0.2, -0.2, -2.53]]}], "infrared_active_frequencies_cm-1": [73, 153, 187, 276], "permittivity_that_each_adds": [0.42, 0.65, 5.46, 1.12], "other_optical_frequencies_cm-1": [45, 87, 94, 172, 204, 208, 212, 237, 251, 297, 325, 344], "highest_polar_longitudinal_frequency_cm-1": 327}, "ground_state": {"method": "r²SCAN+rVV10", "program": "our DFT code", "energy_above_hull_meV_per_atom": 16, "magnetic_order_without_4f_moments": "none"}, "notes_on_the_results": {"notes": ["The least direct gap is only 1.47 eV in r²SCAN+rVV10, whose gaps are usually too narrow, so the electronic permittivity and the figures that grow with it may be too large. In our tests r²SCAN's ε∞ was 7% above measurement in GaAs, but 29% in Cu₂O, whose band edge has d states.", "Of the 7.65 that the ions add to the mean permittivity, 5.46 comes from the vibration at 187 cm⁻¹ (kinetic energy 74% S and 25% Dy), 1.12 from that at 276 cm⁻¹ (88% S) and 0.65 from that at 153 cm⁻¹ (66% Dy and 30% Cd). The lowest vibration that adds 0.1 or more is at 73 cm⁻¹ (47% Cd, 42% Dy and 12% S), and adds 0.42. The polar vibrations' mean frequency, weighted by what each adds and taken over inverse squares, is 166 cm⁻¹.", "The lowest optical vibration's kinetic energy is 85% Dy and 15% S, and the highest one's 100% S.", "The structure's symmetry forbids piezoelectricity."]}, "run_times": {"this_property": ["Our DFT code, r²SCAN+rVV10 finite-difference Γ-point phonons with their ground state (14 atoms, 4×4×4 k-mesh): 2.0 min on 16 vCPUs (AMD EPYC).", "Our DFT code, r²SCAN DFPT permittivity and Born charges with their ground state (14 atoms, 4×4×4 k-mesh, 6×6×6 k-mesh for the field's response in a reduced basis): 2.8 min on 16 vCPUs (AMD EPYC).", "Together these used 77 vCPU-minutes."]}}